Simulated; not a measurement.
{"formula": "Mn2Ni3Ge", "space_group": "R-3m", "property": "relaxed structure and formation energy", "method": {"name": "r²SCAN", "program": "dft", "known_error": "On magnetic metals in our tests, it missed measured formation enthalpies by 0.08 eV per atom and volumes by 2% on average. Its competing phases and elements may have used one too. Put on one zero, their energies agreed within 0.13 meV per atom in nine of ten, but about one magnetic run in fifty ended in another state."}, "notes": ["A learned potential took the relaxation's first steps, and DFT finished it. No distortion of lower symmetry was looked for, except any that an order of spins or orbitals brings, so the crystal may be unstable against one.", "The hull is built from a list of measured and predicted phases of these elements, in the same method. Most of those were relaxed by a learned potential and then loosely by DFT, which in a few left the potential's cell as it was.", "In our tests the cohesive energies of 22 transition metals missed by 0.4 eV per atom on average, and a compound carries its elements' errors in proportion.", "The states at the Fermi level are averaged over about 0.1 eV.", "The formation energy is relative to antiferromagnetic δ-Mn (lower in r²SCAN than its usual form), ferromagnetic fcc Ni and diamond Ge.", "r²SCAN can give a metal moments that are too large, or that the real one lacks, and can choose the wrong order.", "r²SCAN's large moments on Mn made several metals' volumes over 5% too large in our tests."], "structure": {"cell": {"a": 4.825, "c": 11.181}, "sites": [["Mn", "6c", 0, 0, 0.3776], ["Ni", "9d", 0.5, 0, 0.5], ["Ge", "3a", 0, 0, 0]], "relaxed_in": "r²SCAN", "before_relaxation": {"source": "a calculated one from the Alexandria database", "space_group": "R-3m", "cell": {"a": 4.817, "c": 11.386}, "sites": [["Mn", "6c", 0, 0, 0.3764], ["Ni", "9d", 0.5, 0, 0.5], ["Ge", "3a", 0, 0, 0]]}}, "values": {"formation_energy_eV_per_atom": -0.303, "energy_above_hull_meV_per_atom": 9, "cohesive_energy_eV_per_atom": 4.35, "band_gap_eV": 0.0, "states_at_fermi_level_per_eV_per_atom": 0.62, "unenhanced_sommerfeld_coefficient_mJ_per_K2_per_mol_of_atoms": 1.47, "density_g_per_cm3": 7.92, "volume_Å3_per_atom": 12.53, "magnetic_order": "antiferromagnetic", "kind_of_order_is_decided_in_this_method": true, "net_moment_μB_per_formula_unit": 0.0, "dimensions_of_bonding": 3, "is_polar": false, "nearest_neighbours_Å": {"Ni–Ge": 2.33, "Mn–Mn": 2.74}, "neighbours": {"Mn": "4 Mn (1 at 2.74 and 3 at 2.96 Å), 9 Ni (3 at 2.74 and 6 at 2.77 Å) and 3 Ge at 2.83 Å", "Ni": "2 Ge at 2.33 Å, 4 Ni at 2.41 Å and 6 Mn (2 at 2.74 and 4 at 2.77 Å) [icosahedron]", "Ge": "6 Ni at 2.33 Å and 6 Mn at 2.83 Å [icosahedron]"}, "lowest_mixture_of_other_formulas": [{"formula": "Mn6Ni16Ge7", "space_group": "Fm-3m", "share_of_atoms": 0.483, "formation_energy_eV_per_atom": -0.304, "structure_is_from": "the Materials Project"}, {"formula": "MnNi", "space_group": "Pm-3m", "share_of_atoms": 0.367, "formation_energy_eV_per_atom": -0.292, "structure_is_from": "the Materials Project"}, {"formula": "MnNiGe", "space_group": "P-62m", "share_of_atoms": 0.15, "formation_energy_eV_per_atom": -0.334, "structure_is_from": "our own calculations"}], "energy_above_that_mixture_meV_per_atom": 1}, "notes_on_the_results": {"notes": ["The crystal lies 9 meV per atom above another structure of this formula, one from our own calculations in space group P6_3/mmc. That structure has a formation energy of −0.312 eV per atom and 12.5 Å³ per atom, and is listed with 12 atoms in its primitive cell. On its own mesh of k-points, that structure's gap is zero in r²SCAN."]}, "run_times": {"relaxation_and_ground_state": ["The learned potential PET-OMat, first guess at the structure, which DFT may not use (6 atoms): 14 s on 4 vCPUs (Intel Xeon).", "r²SCAN single point, 9 runs (spin-polarised): from 8 s (6 atoms, 5×5×5 k-mesh) to 42 s (6 atoms, 11×11×11 k-mesh) on 4 vCPUs (AMD EPYC), summing to 2.8 min.", "r²SCAN single point, 4 runs (12 atoms, spin-polarised, light settings): from 14 s (320 k-points) to 18 s (392 k-points) on 16 vCPUs (AMD EPYC), summing to 66 s.", "r²SCAN relaxation, 4 runs (spin-polarised): from 9 s (6 atoms, 8×8×8 k-mesh, 5 steps) to 27 s (12 atoms, 240 k-points, 5 steps) on 16 vCPUs (AMD EPYC), summing to 61 s.", "r²SCAN single point (6 atoms, 676 k-points, spin-polarised, light settings): 28 s on 4 vCPUs (AMD EPYC).", "r²SCAN single point with band energies (6 atoms, 11×11×11 k-mesh, bands at 288 k-points, spin-polarised): 26 s on 16 vCPUs (AMD EPYC).", "Together these used 55 vCPU-minutes."]}}